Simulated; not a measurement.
{"formula": "C34H30N4S2", "space_group": "P-1", "property": "band gap", "method": {"name": "HSE06, without phonons or spin–orbit coupling, but for the values that name the coupling", "program": "dft", "known_error": ""}, "notes": ["Coordinates of k are in the reciprocal axes of the conventional cell."], "caution": "The crystal's structure or ground state is in some doubt; see the notes after the results.", "structure": {"cell": {"a": 4.51, "b": 9.098, "c": 16.825, "alpha": 74.85, "beta": 89.22, "gamma": 89.68}, "sites": [["C", "2i", 0.0061, 0.4064, 0.1612], ["C", "2i", 0.0625, 0.9309, 0.7851], ["C", "2i", 0.1024, 0.5519, 0.1196], ["C", "2i", 0.1316, 0.1429, 0.1499], ["C", "2i", 0.1573, 0.2988, 0.1252], ["C", "2i", 0.2044, 0.5927, 0.7754], ["C", "2i", 0.2651, 0.4478, 0.7698], ["C", "2i", 0.2738, 0.3658, 0.6379], ["C", "2i", 0.2925, 0.0415, 0.1144], ["C", "2i", 0.2826, 0.2627, 0.5124], ["C", "2i", 0.2764, 0.1599, 0.3865], ["C", "2i", 0.3127, 0.5446, 0.0549], ["C", "2i", 0.3481, 0.3883, 0.0578], ["C", "2i", 0.4533, 0.3967, 0.7085], ["C", "2i", 0.4656, 0.3068, 0.5778], ["C", "2i", 0.4673, 0.2075, 0.4494], ["C", "2i", 0.4644, 0.658, 0.9975], ["H", "2i", 0.102, 0.2818, 0.6638], ["H", "2i", 0.1123, 0.0747, 0.4168], ["H", "2i", 0.1258, 0.1731, 0.5428], ["H", "2i", 0.1459, 0.3599, 0.4803], ["H", "2i", 0.1585, 0.4702, 0.6054], ["H", "2i", 0.1528, 0.2571, 0.3494], ["H", "2i", 0.3093, 0.692, 0.7354], ["H", "2i", 0.4082, 0.1103, 0.3451], ["H", "2i", 0.3699, 0.6069, 0.4515], ["H", "2i", 0.3936, 0.888, 0.5184], ["H", "2i", 0.3782, 0.5162, 0.3158], ["H", "2i", 0.378, 0.7028, 0.5819], ["H", "2i", 0.4381, 0.7761, 0.998], ["H", "2i", 0.4093, 0.793, 0.388], ["H", "2i", 0.4281, 0.7078, 0.2611], ["N", "2i", 0.2219, 0.9953, 0.7333], ["N", "2i", 0.4171, 0.9511, 0.0893], ["S", "2i", 0.0643, 0.3126, 0.8432]], "relaxed_in": "r²SCAN+rVV10", "starting_structure": "a measured one from the Crystallography Open Database"}, "values": {"band_gap_eV": 0.81, "gap_type": "indirect", "valence_top_at": "zone-boundary point k = (0.5, 0.5, 0)", "conduction_bottom_at": "zone-boundary point k = (0, 0.5, 0)", "least_direct_gap_eV": 1.29, "least_direct_gap_at": "zone-boundary point k = (0, 0.5, 0)", "band_gap_with_spin_orbit_eV": 0.81}, "ground_state": {"method": "r²SCAN+rVV10", "program": "dft", "energy_above_hull_meV_per_atom": 220, "band_gap_eV": 0.3, "magnetic_order": "none"}, "notes_on_the_results": {"notes": ["Spin–orbit coupling doesn't change the gap in r²SCAN on this structure, and so is taken not to change HSE06's.", "The remaining notes are on the crystal's structure and ground state.", "The crystal's relaxation moved far from the starting structure.", "Its volume ends 8% smaller than in the measured structure from which it began. The calculation leaves out thermal and zero-point expansion."]}, "run_times": {"this_property": ["HSE06 single point with band energies (70 atoms, 20 k-points, bands at 6 k-points): 37 s on 32 vCPUs (Intel Xeon).", "r²SCAN single point, 2 runs (70 atoms): 8 s (20 k-points) and 18 s (64 k-points) on 16 vCPUs (AMD EPYC).", "r²SCAN single point with band energies, 3 runs (70 atoms, 36 k-points): from 17 s (bands at 30 k-points) to 28 s (bands at 139 k-points) on 16 vCPUs (AMD EPYC), summing to 71 s.", "r²SCAN+SOC single point with band energies (70 atoms, 30 k-points, with a search for the band edges over many further k-points): 35 s on 16 vCPUs (AMD EPYC).", "Together these used 55 vCPU-minutes.", "Of these, the runs added for a study of the band edges with spin–orbit coupling (methods run: r²SCAN, r²SCAN+SOC) used 35 vCPU-minutes.", "A calculation may also rest on runs that weren't added for it."]}}